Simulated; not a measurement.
{"formula": "Sc2Rh5Sn", "space_group": "Pbam", "property": "electric field gradients and quadrupole couplings", "method": {"name": "r²SCAN", "program": "dft", "known_error": "In our tests on 74 crystals, 83 quadrupole couplings of various elements lay typically 10% from the measured ones, and within 25% four times in five, though small ones can be far off."}, "notes": ["The gradients are for atoms at rest. Vzz is the tensor's principal value of largest size. A coupling is the size of eQVzz/h, for the isotope's tabulated quadrupole moment Q (Stone, IAEA, INDC(NDS)-0833, 2021). A site's number counts its element's sites in the structure's order.", "Spin–orbit coupling is left out, which can move the gradients at and beside Sn. In our tests it moved some heavy elements' by next to nothing, and Bi's in Bi₂Se₃ by over half."], "caution": "Some of these results are doubtful; see the notes after them.", "values": {"sites": {"Sc": {"Vzz_1e21_V_per_m2": -0.54, "asymmetry": 0.09, "Vzz_axis": "at 41° to its shortest bond (to Rh)", "isotope": "45Sc", "quadrupole_coupling_size_MHz": 2.88, "highest_NQR_line_MHz": 0.616}, "Rh1": {"Vzz_1e21_V_per_m2": -3.83, "asymmetry": 0.55}, "Rh2": {"Vzz_1e21_V_per_m2": -5.8, "asymmetry": 0.31}, "Rh3": {"Vzz_1e21_V_per_m2": -5.08, "asymmetry": 0.5}, "Sn": {"Vzz_1e21_V_per_m2": -5.07, "asymmetry": 0.72}}}, "structure": {"cell": {"a": 5.506, "b": 10.938, "c": 4.139}, "sites": [["Sc", "4g", 0.1858, 0.1401, 0], ["Rh", "2b", 0, 0, 0.5], ["Rh", "4g", 0.2018, 0.3845, 0], ["Rh", "4h", 0.059, 0.7522, 0.5], ["Sn", "2d", 0, 0.5, 0.5]], "relaxed_in": "r²SCAN", "starting_structure": "a calculated one from the Alexandria database"}, "ground_state": {"method": "r²SCAN", "program": "dft", "energy_above_hull_meV_per_atom": 0, "magnetic_order": "none"}, "notes_on_the_results": {"notes": ["Among the atoms of Sc, Vzz lies along 2 different directions.", "At Rh1, Rh2, Rh3 and Sn, a coarser mesh of k-points may change the gradient by up to a quarter, or by 0.04 × 10²¹ V/m² where it is small."]}, "run_times": {"this_property": ["r²SCAN single point with electric field gradients, 2 runs (16 atoms): 17 s (378 k-points) and 23 s (704 k-points) on 16 vCPUs (AMD EPYC)."]}}